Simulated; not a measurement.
{"formula": "YMgNi2", "space_group": "Amm2", "property": "relaxed structure and formation energy", "method": {"name": "r²SCAN", "program": "dft", "known_error": "On alloys and other crystals with few anions or none in our tests, it missed measured formation enthalpies by 0.05 eV per atom and volumes by 1.5% on average. Its competing phases and elements may have used any of our builds. Put on one zero, their energies agreed within 0.13 meV per atom in nine of ten, but about one magnetic run in fifty ended in another state."}, "notes": ["A learned potential took the relaxation's first steps, and DFT finished it. No distortion of lower symmetry was looked for, except any that an order of spins or orbitals brings, so the crystal may be unstable against one.", "The hull is built from a list of measured and predicted phases of these elements, in the same method. Most of those were relaxed by a learned potential and then loosely by DFT, which in a few left the potential's cell as it was.", "In our tests the cohesive energies of 22 transition metals missed by 0.4 eV per atom on average, and a compound carries its elements' errors in proportion.", "The states at the Fermi level are averaged over about 0.1 eV.", "A label such as Ni1 counts that element's sites, in the structure's order.", "The formation energy is relative to hcp Y (ferromagnetic in r²SCAN, unlike the real metal; the moments lower that metal by about 40 meV per Y atom), hcp Mg and ferromagnetic fcc Ni.", "Our list of phases has no other structure of this formula, so none was compared."], "values": {"formation_energy_eV_per_atom": -0.236, "energy_above_hull_meV_per_atom": 76, "cohesive_energy_eV_per_atom": 4.02, "band_gap_eV": 0.0, "states_at_fermi_level_per_eV_per_atom": 0.57, "unenhanced_sommerfeld_coefficient_mJ_per_K2_per_mol_of_atoms": 1.35, "density_g_per_cm3": 5.38, "volume_Å3_per_atom": 17.79, "magnetic_order": "none", "dimensions_of_bonding": 3, "is_polar": true, "nearest_neighbours_Å": {"Ni–Ni": 2.31, "Mg–Ni": 2.76, "Y–Ni": 2.76}, "neighbours": {"Y": "7 Ni (1 at 2.76, 4 at 2.82 and 2 at 2.85 Å) and 6 Mg (4 at 3.39 and 2 at 3.42 Å)", "Mg": "7 Ni (2 at 2.76, 4 at 2.79 and 1 at 2.88 Å) and 6 Y (4 at 3.39 and 2 at 3.42 Å)", "Ni1": "2 Ni at 2.31 Å (112° apart), 3 Y (1 at 2.76 and 2 at 2.85 Å) and 4 Mg at 2.79 Å", "Ni2": "2 Ni at 2.31 Å (112° apart), 3 Mg (2 at 2.76 and 1 at 2.88 Å) and 4 Y at 2.82 Å"}, "shortest_distances_of_other_pairs_Å": {"Y–Y": 3.81, "Mg–Mg": 3.81}, "lowest_mixture_of_other_formulas": [{"formula": "YMgNi4", "space_group": "F-43m", "share_of_atoms": 0.5, "formation_energy_eV_per_atom": -0.337, "structure_is_from": "the Materials Project"}, {"formula": "YMgNi", "space_group": "Cmcm", "share_of_atoms": 0.5, "formation_energy_eV_per_atom": -0.289, "structure_is_by_analogy": true}], "energy_above_that_mixture_meV_per_atom": 76}, "structure": {"cell": {"a": 3.828, "b": 3.806, "c": 9.768}, "sites": [["Y", "2a", 0, 0, 0], ["Mg", "2b", 0.5, 0, 0.2898], ["Ni", "2a", 0, 0, 0.7177], ["Ni", "2b", 0.5, 0, 0.5849]], "relaxed_in": "r²SCAN", "before_relaxation": {"source": "a calculated one from the Alexandria database", "space_group": "Amm2", "cell": {"a": 3.895, "b": 3.794, "c": 9.811}, "sites": [["Y", "2a", 0, 0, 0], ["Mg", "2b", 0.5, 0, 0.2895], ["Ni", "2a", 0, 0, 0.718], ["Ni", "2b", 0.5, 0, 0.5816]]}}, "notes_on_the_results": {"notes": ["No lower state came from starting with parallel spins."]}, "run_times": {"relaxation_and_ground_state": ["The learned potential PET-OMat, first guess at the structure, which DFT may not use (4 atoms): 9 s on 4 vCPUs (Intel Xeon).", "r²SCAN single point, 4 runs (4 atoms): from 9 s (120 k-points, spin-polarised) to 15 s (480 k-points, spin-polarised, light settings) on 4 vCPUs (AMD EPYC), summing to 46 s.", "r²SCAN relaxation (4 atoms, 560 k-points, 6 steps): 25 s on 4 vCPUs (AMD EPYC).", "r²SCAN relaxation (4 atoms, 2,940 k-points, 6 steps): 23 s on 16 vCPUs (AMD EPYC).", "r²SCAN single point with band energies (4 atoms, 560 k-points, bands at 491 k-points): 20 s on 4 vCPUs (AMD EPYC).", "Together these used 13 vCPU-minutes."]}}